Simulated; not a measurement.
{"formula": "BiSc2RuO8", "space_group": "Cmmm", "property": "magnetic ordering temperature, exchange couplings and magnons", "method": {"name": "r²SCAN fit to collinear orders' energies, with a classical Monte Carlo", "program": "The DFT code and UppASD 6.0.2", "known_error": "On insulators in our tests, it came within a quarter of the measured ordering temperature for 8 of 17, and was mostly too high."}, "notes": ["The couplings are from the energies of collinear orders, with the relaxed crystal held. 10 runs were made, in cells of up to 24 atoms. The k-meshes have 72 points.", "They are fitted to E = −Σ J e·e over pairs of unit vectors, so a positive J favours parallel spins. There are 5 couplings, out to 9.3 Å, which take in those of longer bonds. The fit has no separate term for one bond within that reach, at 6.81 Å, so its coupling is either missing or taken in by others. They have as many terms as there are energies, so nothing tests the fit.", "The magnons are from linear spin-wave theory without anisotropy.", "The Curie–Weiss temperature is much rougher than an ordering temperature, and can have the wrong sign where couplings compete.", "A coupling's neighbours are the number of such pairs that an atom of its first site has, on average.", "With the same couplings, quantum spins S would have mean-field and Curie–Weiss temperatures (S + 1)/S times as large as these classical ones.", "The values leave out spin–orbit coupling.", "The remaining notes are on the crystal's structure and ground state.", "The magnetic orders were compared without spin–orbit coupling, which is strong on Ru, and can change which is lowest.", "r²SCAN can choose the wrong magnetic order, or give one to a crystal that really has none."], "caution": "The crystal's structure or ground state is in some doubt; see the notes after the results.", "structure": {"cell": {"a": 6.676, "b": 6.806, "c": 6.426}, "sites": [["Bi", "2a", 0, 0, 0], ["Sc", "4l", 0, 0.5, 0.2516], ["Ru", "2d", 0, 0, 0.5], ["O", "4g", 0.3123, 0, 0], ["O", "4h", 0.2811, 0, 0.5], ["O", "8n", 0, 0.1908, 0.2702]], "relaxed_in": "r²SCAN", "starting_structure": "a calculated one from the Alexandria database"}, "values": {"neel_temperature_K": 30, "mean_field_temperature_K": 43, "curie_weiss_temperature_K": -43, "model_keeps_the_order": true, "magnon_bandwidth_meV": 23, "fastest_magnon_speed_km_per_s": 11, "slowest_magnon_speed_km_per_s": 8.7, "mean_spins_with_what_they_induce_μB": {"Ru": 1.0}, "chief_couplings": [{"pair": "Ru–Ru", "distance_Å": 4.77, "neighbours": 4, "spins": "opposed", "J_meV": -2.45}, {"pair": "Ru–Ru", "distance_Å": 6.43, "neighbours": 2, "spins": "opposed", "J_meV": -0.7}, {"pair": "Ru–Ru", "distance_Å": 6.68, "neighbours": 2, "spins": "parallel", "J_meV": -0.2}, {"pair": "Ru–Ru", "distance_Å": 8.0, "neighbours": 8, "spins": "parallel", "J_meV": 0.06}, {"pair": "Ru–Ru", "distance_Å": 9.27, "neighbours": 4, "spins": "opposed", "J_meV": 0.02}]}, "ground_state": {"method": "r²SCAN", "program": "dft", "energy_above_hull_meV_per_atom": 37, "magnetic_order": "antiferromagnetic"}, "notes_on_the_results": {"notes": ["All of one atom's couplings add up to: Ru +11.2 meV. In such a sum each counts as positive where it favours this order. In the model, parallel spins lie 11 meV per spin above this order, with the structure held.", "In the model this order is stable against every small turn, so no spiral, canting or other order lies lower.", "The remaining notes are on the crystal's structure and ground state.", "Without a U, the gap in r²SCAN of a compound with moments on an open d shell can be several times too narrow."]}, "run_times": {"this_property": ["r²SCAN single point, 10 runs (24 atoms, 72 k-points, spin-polarised): 9 to 18 s each on 16 vCPUs (AMD EPYC), summing to 2.1 min.", "UppASD, classical Heisenberg Monte Carlo temperature scan with the model's ground state and spin waves (2 spins and 20 couplings per cell, supercells of some thousands of spins): 21 s on 16 vCPUs (AMD EPYC).", "Together these used 39 vCPU-minutes."]}}